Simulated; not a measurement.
{"formula": "Ba2PaVO6", "space_group": "Fm-3m", "property": "electric field gradients and quadrupole couplings", "method": {"name": "r²SCAN", "program": "dft", "known_error": "In our tests on 74 crystals, none a known magnet or with a U, 83 quadrupole couplings lay typically 10% from the measured ones, but small ones can be far off, and in four salts with nearly degenerate d orbitals Fe's Mössbauer splittings were mostly 1.6 to 3 times too large."}, "notes": ["The gradients are for atoms at rest. Vzz is the tensor's principal value of largest size. A coupling is the size of eQVzz/h, for the isotope's tabulated quadrupole moment Q (Stone, IAEA, INDC(NDS)-0833, 2021).", "Spin–orbit coupling is left out, which can move the gradients at and beside Pa. In our tests it moved some heavy elements' by next to nothing, and Bi's in Bi₂Se₃ by over half.", "The remaining notes are on the crystal's structure and ground state.", "Few compounds of Pa have been made, so a missing competing phase is likelier than usual.", "r²SCAN can choose the wrong magnetic order, or give one to a crystal that really has none."], "caution": "The crystal's structure or ground state is in some doubt; see the notes after the results.", "values": {"sites": {"Ba": {"Vzz_1e21_V_per_m2": 1.21, "asymmetry": 0.0, "isotope": "137Ba", "quadrupole_coupling_size_MHz": 6.91, "highest_NQR_line_MHz": 3.45}, "Pa": {"Vzz_1e21_V_per_m2": null}, "V": {"Vzz_1e21_V_per_m2": -7.41, "asymmetry": 0.0, "isotope": "51V", "quadrupole_coupling_size_MHz": 9.31, "highest_NQR_line_MHz": 2.0}, "O": {"Vzz_1e21_V_per_m2": -1.03, "asymmetry": 0.03, "Vzz_axis": "along ⟨100⟩", "isotope": "17O", "quadrupole_coupling_size_MHz": 0.64, "highest_NQR_line_MHz": 0.192}}}, "structure": {"cell": {"a": 8.406}, "sites": [["Ba", "8c", 0.25, 0.25, 0.25], ["Pa", "4a", 0, 0, 0], ["V", "4b", 0.5, 0.5, 0.5], ["O", "24e", 0.2584, 0, 0]], "relaxed_in": "r²SCAN", "starting_structure": "a calculated one from the Alexandria database"}, "ground_state": {"method": "r²SCAN", "program": "dft", "energy_above_hull_meV_per_atom": 0, "magnetic_order": "antiferromagnetic"}, "notes_on_the_results": {"notes": ["In 10²¹ V/m², Vzz comes out as −6.2 (asymmetry 0.00) at Pa. That isn't given as a value, since the f shell may be partly filled, and this calculation can't be relied on for which of its orbitals are filled.", "By Löwdin's projections, O's p orbital along the axis of Vzz holds 1.66 electrons, and the two across it 1.62 each on average. These counts move charge from anions to cations, so they compare only between sites with like neighbours, and to about 0.03 electron. In our tests an imbalance of under 0.2 electron followed the gradient poorly.", "The gradients are those of the magnetic state, whose order, uneven filling of the orbitals or slight distortion can give a site a gradient or an asymmetry that the structure's symmetry forbids. Where it makes a site's atoms differ, the largest is given. Vzz runs from −1.03 to +0.57 at O. An NQR line leaves out the hyperfine field of that order, which would split it.", "The remaining notes are on the crystal's structure and ground state.", "In its magnetic order, a distortion strains the crystal by up to 0.9% and shifts atoms by up to 0.04 Å, which is averaged out in the structure that is given.", "Without a U, the gap in r²SCAN of a compound with moments on an open d shell can be several times too narrow."]}, "run_times": {"this_property": ["r²SCAN single point with electric field gradients (20 atoms, 150 k-points, spin-polarised): 29 s on 16 vCPUs (Intel Xeon).", "r²SCAN single point (20 atoms, 150 k-points, spin-polarised): 31 s on 16 vCPUs (Intel Xeon).", "Together these used 16 vCPU-minutes."]}}